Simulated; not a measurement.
{"formula": "Sn3N4", "space_group": "Fd-3m", "property": "point defect", "of": {"defect": "Sb on Sn's site", "site": ["Sn", "16d", 0.5, 0.5, 0.5]}, "method": {"name": "r²SCAN supercell at one k-point, searched from several starting structures in PBEsol, corrected for its size, and set against HSE06's band edges", "program": "VASP 6.6.1, with our DFT code for the band edges and the permittivity, and pydefect 0.10.1 for the correction"}, "notes": ["Only the nearest neighbours are listed, so longer bonds may be left out."], "caution": "Some of these results are doubtful; see the notes after them.", "values": {"host_band_gap_eV": 1.64, "stable_charges": [1, 0], "transition_levels": [{"charges": "+1/0", "above_valence_band_eV": 1.63, "below_conduction_band_eV": 0.01, "kind": "shallow donor"}], "formation_energy_with_fermi_level_at_valence_band_top_eV": {"+1": -1.16, "0": 0.46}, "formation_energy_with_fermi_level_in_mid_gap_eV": -0.35, "growth_for_these_energies": {"chemical_potentials_from_elements_at_0_K_eV": {"Sb": -0.04, "Sn": 0.0}, "in_equilibrium_with": ["the phases into which the crystal would decompose, in its place", "elemental Sn", "solid SnSb (structure by analogy)"]}}, "structure": {"origin_choice": 2, "cell": {"a": 9.037}, "sites": [["Sn", "8a", 0.125, 0.125, 0.125], ["Sn", "16d", 0.5, 0.5, 0.5], ["N", "32e", 0.259, 0.259, 0.259]], "relaxed_in": "r²SCAN", "starting_structure": "a calculated one from the Materials Project"}, "ground_state": {"method": "r²SCAN", "program": "our DFT code", "energy_above_hull_meV_per_atom": 89, "magnetic_order": "none"}, "notes_on_the_results": {"notes": ["Charges from +1 to −1 were calculated, in a supercell of 84 atoms whose images lie 11.1 Å apart. There, at one mean-value k-point, away from Γ, VASP relaxed ten defect structures with PBEsol, and then, with r²SCAN, the best at each charge that the defect held. A relaxation stops, often at its first step in the second functional, once it is predicted to gain under 4 meV more in the first or 8 meV in the second, and that gain is counted. One that runs out of steps may have up to 50 meV left. The size correction (after Kumagai and Oba) uses a static permittivity of 15.4. Of two sites it is on the one that is lowest at a charge of +1, by 0.50 eV in PBEsol. Its other charges were started only there, and on another site its levels may differ.", "Aligned by the mean electrostatic potential, HSE06's valence-band top lies 0.55 eV below r²SCAN's, and its conduction-band bottom 0.13 eV above r²SCAN's, whose gap is 0.96 eV with the supercell's settings. These values leave out spin–orbit coupling, which hardly changes the ground state's gap. Unless it is said below, a deep level stays put while those edges move, so its depth changes by that edge's shift.", "The level (+1/0) is shallow: no deeper state of its electron was found by a search that began in PBEsol, and a hydrogen-like model with a calculated band mass of 0.13 free-electron masses binds it by under 0.01 eV.", "At a charge of +1, it has 6 N at 2.13 Å, where Sn had 6 N at 2.18 Å.", "By these energies the crystal can't form from N₂ at 1000 K and 1 bar (−1.03 eV for N), so, of the growths that its competing phases allow, the one that needs the least of that gas is taken, whether or not it is the best. These energies put the crystal 80 meV per atom above its competing phases of other formulas, so it is taken as level with them, which narrows the chemical potentials' range or fixes them.", "At a charge of −1 the extra electrons spread widely from each of the search's usual starting structures that settled in PBEsol, whose conduction band lies too low. So three distorted starting structures were relaxed again at a k-point where that band lies 0.99 eV higher. None gave a settled structure with those electrons localised in the gap. A DX centre isn't ruled out.", "With the Fermi level less than 1.16 eV above the valence-band top its energy is below zero, so it would form until it had pushed the Fermi level back. No growth is in equilibrium with so unstable a crystal. Its own atoms' chemical potentials are on average 0.08 eV higher than those that are used, and one element's may be many times that, which would shift the formation energies, but not the levels.", "The remaining notes are on the crystal's structure and ground state.", "At its size, the gap in r²SCAN is typically 20 to 40% too narrow, by our tests, and can be under half the real one."], "on_the_method": {"known_error": "Twenty donors' levels were 0.15 eV from measured ones on average, but the seven deeper than 0.1 eV were 0.4 off and the worst 1.4; formation energies were 0.5 eV off for Schottky and Frenkel pairs, nearly all in halides, and a like calculation of neutral oxygen vacancies was 0.8 eV off."}}, "run_times": {"this_property": ["Our DFT code, HSE06 single point with band energies (14 atoms, 5×5×5 k-mesh, bands at 1 k-point): 50 s on 16 vCPUs (AMD EPYC).", "Our DFT code, r²SCAN single point with band energies (14 atoms, 5×5×5 k-mesh, bands at 4 k-points): 6 s on 4 vCPUs (AMD EPYC).", "Our DFT code, r²SCAN DFPT Γ-point phonons, permittivity and Born charges with their ground state (14 atoms, 5×5×5 k-mesh, 7×7×7 k-mesh for the density and further k-points of its own for the field's response): 85 s on 4 vCPUs (AMD EPYC 9R45).", "pydefect, finite-size charge corrections, 10 runs: 2 to 3 s each on 4 vCPUs, summing to 24 s.", "Its runs, timed or not, include those on the perfect crystal, and any on an element, but not those behind its hull of competing phases."]}}